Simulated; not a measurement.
{"film": "amorphous Ga–Zn oxide (Ga:Zn = 1:2)", "defect": "an oxygen vacancy", "method": "Plane-wave PAW DFT in VASP 6.6.1, with the potentials In_d, Ga_d_GW, Zn, O and H, at 450 eV, in a periodic amorphous cell of about 72 metal atoms, made self-consistent at the one k-point (¼, ¼, ¼). Each run begins with a rough one in PBEsol, which in a charged cell gives a BRMIX warning, as it starts from neutral atoms. Every run is a single point at a structure that r²SCAN relaxed in our DFT code, in a cell that a learned potential had quenched. A defect's structure is a minimum from a search about one site. It needn't be the lowest there, nor its charge the stable one. The cell has one defect for about 100 O, and a uniform background cancels any charge. Its O are matched to the perfect film's by the least movement, which also names any vacant site, and a distance from the defect is from the nearest of that site and its H. r²SCAN and LAK are meta-GGAs, and HSE06 is a screened hybrid. A quadrupole coupling, as NMR sees it, is C_Q = eQV_zz/h, where V_zz is the largest principal value in size of the electric field gradient at the nucleus, with the atoms at rest and no spin. η is that tensor's asymmetry, from 0 to 1, and near 1 the sign of C_Q means little. Q is 2.85783 for ²H, −25.58 for ¹⁷O, 772 for ¹¹⁵In, 107 for ⁷¹Ga and 122 for ⁶⁷Zn, in mb (Pyykkö, Mol. Phys. 116, 1328, 2018), the last good to 8%. The cores are frozen, so their polarisation is left out. The atoms described are any H, any hydroxyl's O, the nearest metal to any H on metal and, where electrons are trapped, the nearby metal or pair of metals whose spheres gain most s electrons in r²SCAN. Beside an H, those must also match the metals that hold the electrons in our DFT code. If that leaves no O or no metal, the most changed one is added, which is that within 4 Å whose 1s level the defect moves most, up or down. In, Ga and Zn count as bonded to O within 2.65, 2.35 and 2.5 Å, and to H within 2.45, 2.2 and 2.25, and H to O within 1.3.", "film's_making": "The film is modelled by 7 cubic, periodic and stoichiometric cells of 156 atoms, with no surface and no hydrogen of their own. A learned potential cooled each from a melt, at 30 K/ps from 1,900 to 700 K, at no pressure. Most compositions were cooled more slowly, but those like this one then tend to crystallise. 1 more of this film's cells was dropped for beginning to crystallise. r²SCAN relaxed the cells to zero pressure, though a cube keeps a shear stress of about 1 GPa, and aged them: it put a vacancy (neutral, and +2) or a proton at each O, or a hydride beside each metal atom, relaxed, undid that and relaxed again, and kept any form that was over 0.04 eV lower with no O–O or metal–metal bond. A wider search can still find lower ones. A sputtered or ALD film isn't made so, and its structure may differ.", "known_errors": "Against PySCF's r²SCAN with all electrons in 11 small molecules, the gradients at In, Ga and Zn were on average 10 to 12% too small with the usual potentials, and 2 to 4% with semicore ones, which free the next s and p shells. With either they were about 4% too small at O, and 3% too large at H. In four cells of amorphous InGaZnO₄, semicore potentials raised In's by 10%, Ga's by 9% and Zn's by 4%. No value here is corrected for that. In five defects' cells with the usual potentials, a cutoff of 600 eV or four k-points moved an element's in r²SCAN by under 1% on average. No larger cell was tried, and no second code has repeated a film.", "lab_check": "Against seven measured couplings of Zn, Ga and O in crystalline oxides and hydroxides, r²SCAN's median miss was 20%, which misses our bar of 15%, LAK's 20% and HSE06's 18%. r²SCAN's were 20 to 26% too small at three Ga, 43% at the one Zn, and up to 17% too large at three O. With semicore potentials, which we tried afterwards, its median miss was 18%. We found none at In or H, or in a film.", "series": "Quadrupole couplings: oxygen vacancies in amorphous Ga–Zn oxide (Ga:Zn = 1:2)", "cell": {"name": "cell 5, site 138", "atoms_with_no_defect": "Ga24 Zn48 O84", "side_Å": 12.67, "film's_density_g/cm³": 5.14}, "charge": "0", "metals_about_the_vacant_site_in_the_perfect_film": "GaZn3", "atoms_within_4_Å_of_the_defect_or_described_below,_by_their_numbers_in_this_cell,_xyz_in_Å": "the vacant site: 0.00 0.00 0.00; Zn 27: 1.46 0.14 -0.67; Zn 66: 0.11 -1.00 1.38; Ga 2: -1.53 0.42 -0.85; Zn 30: 0.32 1.95 1.20; O 122: -1.47 2.15 0.39; O 101: 0.30 0.65 2.72; O 75: 1.72 2.21 -0.52; O 150: 1.58 -0.72 -2.39; O 112: -1.74 -1.12 -2.23; O 74: -3.18 -0.15 -0.10; O 130: -1.32 -1.92 2.20; O 145: 3.29 -0.29 0.05; O 115: 1.79 -1.72 2.26; O 141: -1.91 1.68 -2.22; Zn 36: -0.14 -1.44 -3.17; Zn 41: -3.08 -1.95 -1.06; Zn 68: -2.70 2.11 1.83; O 105: 0.73 2.11 -3.22", "nuclei": [{"nucleus": "¹⁷O of atom 130", "is": "the most changed O within 4 Å", "neighbours_(and_how_many_O_each_metal_has)": "Zn at 1.88 Å (4 O), Zn at 1.89 Å (3 O), Zn at 1.91 Å (4 O)", "from_the_defect_Å": 3.21, "in_the_perfect_film": "Zn at 1.86 Å (4 O), Zn at 1.88 Å (4 O), Zn at 1.91 Å (4 O)", "moved_from_there_Å": 0.2, "in_the_perfect_film_in_r²SCAN": {"C_Q_MHz": 4.62, "η": 0.32}, "C_Q_MHz": {"r²SCAN": 4.62, "LAK": 4.3, "HSE06": 4.75}, "η": {"r²SCAN": 0.34, "LAK": 0.31, "HSE06": 0.35}}, {"nucleus": "⁷¹Ga of atom 2", "is": "a metal with a share of the trapped electrons", "neighbours": "O at 1.90, 1.90, 2.08 and 2.12 Å; nearest metal Zn at 2.85 Å", "from_the_defect_Å": 1.8, "in_the_perfect_film": "O at 1.87, 1.87, 1.90, 2.06 and 2.15 Å; nearest metal Zn at 2.86 Å", "moved_from_there_Å": 0.11, "s_electrons_gained_in_r²SCAN": 0.05, "in_the_perfect_film_in_r²SCAN": {"C_Q_MHz": 15.4, "η": 0.69}, "C_Q_MHz": {"r²SCAN": 7.5, "LAK": 8.3, "HSE06": 7.8}, "η": {"r²SCAN": 0.93, "LAK": 0.76, "HSE06": 0.92}}], "other_atoms_within_4_Å": {"columns": "the atom (and its neighbours), its distance from the defect in Å, C_Q in MHz in the perfect film in r²SCAN, the same here in r²SCAN, LAK and HSE06, and η here in r²SCAN", "rows": ["Zn 27 (3 O, was 4 O) 1.61 -17.6 -16.2 16.5 16.9 0.97", "Zn 66 (3 O, was 4 O) 1.71 37.2 -19.2 -19.3 -20.0 0.77", "Zn 30 (4 O) 2.31 24.4 29.0 29.4 29.2 0.55", "O 122 (GaZn3) 2.63 2.27 1.77 1.68 1.79 0.75", "O 101 (Zn4, was Zn5) 2.81 -1.48 3.32 3.11 3.45 0.77", "O 75 (Ga2Zn2, was Ga2Zn) 2.85 4.19 3.78 3.50 3.94 0.53", "O 150 (Zn4) 2.96 -1.29 -1.55 -1.37 -1.62 0.60", "O 112 (GaZn3) 3.04 3.15 3.59 3.31 3.71 0.40", "O 74 (GaZn3) 3.18 -3.12 -3.32 -3.13 -3.50 0.46", "O 145 (GaZn2) 3.30 5.52 5.60 5.15 5.81 0.20", "O 115 (GaZn3) 3.35 2.33 2.45 2.30 2.47 0.81", "O 141 (GaZn3) 3.38 -3.63 -3.58 -3.46 -3.72 0.47", "Zn 36 (4 O) 3.49 -22.0 -21.8 -22.0 -22.7 0.73", "Zn 41 (4 O) 3.80 -22.0 -21.4 -21.6 -22.4 0.49", "Zn 68 (3 O) 3.89 48.3 46.4 47.2 47.1 0.45", "O 105 (GaZn2) 3.92 4.44 4.65 4.36 4.83 0.74"]}, "run_times": ["r²SCAN ground state, with core levels and field gradients, in VASP, 2 runs (155 to 156 atoms): 492 to 606 s each on 16 vCPUs (AMD EPYC, Intel Xeon).", "LAK ground state, with core levels and field gradients, in VASP (155 atoms): 712 s on 16 vCPUs (AMD EPYC).", "HSE06 ground state, with core levels and field gradients, in VASP (155 atoms): 2,731 s on 16 vCPUs (AMD EPYC)."]}